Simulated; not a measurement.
{"formula": "Ba5(BO3)3Cl", "space_group": "C222_1", "property": "orbital make-up of the electronic states", "method": {"name": "r²SCAN, with Löwdin's projections of the states", "program": "our DFT code", "known_error": "In our tests on 61 crystals, our DFT code and VASP agreed within 0.05 eV on a centre and 1 point on a share nine times in ten, but another choice of orbitals often changes a share by 10 to 60% of itself, and typically moves a centre by 0.1 eV, or by 0.3 for an early metal's d and 0.7 for a metal's p."}, "notes": ["Our DFT code projects the states on free atoms' orbitals, made orthogonal by Löwdin's method, and our own script averages over energy, so counts and shares are approximate.", "A shell's centre is the mean energy of the middle 80% of its filled states, over all its element's atoms, and its marks are the means around their 10% and 90% points. Its count includes its share of the bonds, so a formally empty shell has one too.", "What a shell has below the lowest energy that is counted, as in the 2s bands of N, O and F, is left out, so its count can be short.", "Energies are from the valence-band top, and states are counted down to −12 eV, or −17 for Ba 5p. A shell may have gaps between its marks, so its centre is a mean and needn't be a level. Weight in a distant band can pull a mark far out, and the centre too.", "The shares of the highest filled and the lowest empty state are means over any states that are degenerate with them. Those within 0.3 eV can differ, since a flatter band nearby can outweigh that state.", "The empty d shell of Ba is projected on for the shares, and not for the counts.", "The d shell of Ba is wide enough to take in part of the neighbours' states, so its weight in the filled states can be too high.", "These states are calculated without spin–orbit coupling, which would split Ba 5p.", "The remaining notes are on the crystal's structure and ground state.", "The gap in r²SCAN is typically 20 to 30% too narrow, by our tests."], "caution": "Some of these results are doubtful; see the notes after them.", "structure": {"cell": {"a": 10.491, "b": 14.918, "c": 7.914}, "sites": [["Ba", "4a", 0.2392, 0, 0], ["Ba", "4b", 0, 0.3631, 0.25], ["Ba", "4b", 0, 0.6411, 0.25], ["Ba", "8c", 0.1349, 0.1297, 0.5575], ["B", "4a", 0.6267, 0, 0], ["B", "8c", 0.1945, 0.2095, 0.9692], ["O", "4a", 0.4938, 0, 0], ["O", "8c", 0.1208, 0.1492, 0.8804], ["O", "8c", 0.1433, 0.2917, 0.0142], ["O", "8c", 0.1796, 0.3117, 0.5098], ["O", "8c", 0.1901, 0.4992, 0.8471], ["Cl", "4b", 0, 0.0471, 0.25]], "relaxed_in": "r²SCAN", "starting_structure": "a calculated one from the Materials Project"}, "values": {"filled_shells": {"Ba 5p": {"electrons_per_atom": 5.9, "centre_eV": -10.86, "lower_mark_eV": -11.2, "upper_mark_eV": -9.7}, "B 2p": {"electrons_per_atom": 1.1, "centre_eV": -3.81, "lower_mark_eV": -5.5, "upper_mark_eV": -3.3}, "O 2p": {"electrons_per_atom": 5.2, "centre_eV": -2.27, "lower_mark_eV": -4.9, "upper_mark_eV": -0.6}, "Cl 3p": {"electrons_per_atom": 5.8, "centre_eV": -2.66, "lower_mark_eV": -3.3, "upper_mark_eV": -2.2}}, "shares_within_0.3_eV_of_the_valence_band_top_percent": {"O 2p": 93, "Ba 5d": 4, "the rest": 3}, "shares_within_0.3_eV_of_the_conduction_band_bottom_percent": {"Ba 5d": 43, "O 2p": 3, "Cl 3p": 1, "B 2p": 1, "the rest": 52}, "shares_of_the_highest_filled_state_percent": {"O 2p": 95, "Ba 5d": 2, "the rest": 3}, "shares_of_the_lowest_empty_state_percent": {"Ba 5d": 36, "O 2p": 1, "Cl 3p": 1, "the rest": 62}}, "ground_state": {"method": "r²SCAN", "program": "our DFT code", "energy_above_hull_meV_per_atom": 0, "magnetic_order": "none"}, "notes_on_the_results": {"notes": ["The highest energy at which Ba 5p holds most of the states is −10.48 eV, and the next band begins 4.90 eV above that.", "The rest of the states lies in shells that aren't named, such as most elements' outer s, or in no orbital, as between the atoms. At the conduction-band bottom it is so large that the named shells are a poor description. Most metals' empty p shells aren't projected on, so their neighbours' counts and shares take in part of that weight."]}, "run_times": {"this_property": ["Our DFT code, r²SCAN single point with density of states, 2 runs (36 atoms, 36 k-points, 7×7×7 k-mesh for the density of states): 2.2 to 3.7 min each on 16 vCPUs (AMD EPYC).", "Of these, the runs added for the analysis of the shells (methods run: r²SCAN) used 35 vCPU-minutes.", "Of these, the runs added for the analysis of the band edges (methods run: r²SCAN) used 59 vCPU-minutes.", "A calculation may also rest on runs that weren't added for it."]}}